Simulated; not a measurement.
{"formula": "RbInSnCl6", "space_group": "P312", "property": "band gap", "method": {"name": "HSE06, without phonons or spin–orbit coupling, but for the values that name the coupling", "program": "dft", "known_error": "In our tests on 31 oxides and halides of Zn, Cd, Ga, In, Ge, Sn or Sb, HSE06's gap was nearly always narrower than the measured one, by 0.55 eV on average."}, "notes": ["HSE06's band edges were sought on its k-mesh, at points where the ground state's bands lie at or near their edges, and where its own levels pointed to a narrower gap. So a place that symmetry doesn't fix is usually taken from those bands, and is only rough.", "The change that spin–orbit coupling makes to the gap is from HSE06 made self-consistent with it.", "Coordinates of k are in the reciprocal axes of the conventional cell."], "structure": {"cell": {"a": 7.076, "c": 6.732}, "sites": [["Rb", "1a", 0, 0, 0], ["In", "1d", "1/3", "2/3", 0.5], ["Sn", "1f", "2/3", "1/3", 0.5], ["Cl", "6l", 0.0329, 0.387, 0.2802]], "relaxed_in": "r²SCAN+rVV10", "starting_structure": "a calculated one from the Alexandria database"}, "values": {"band_gap_eV": 3.71, "gap_type": "indirect", "valence_top_at": "near k = (0.67, −0.33, 0.24)", "conduction_bottom_at": "Γ", "least_direct_gap_eV": 4.05, "least_direct_gap_at": "near k = (0.17, 0, 0)", "band_gap_with_spin_orbit_eV": 3.7, "least_direct_gap_with_spin_orbit_eV": 4.04}, "ground_state": {"method": "r²SCAN+rVV10", "program": "dft", "energy_above_hull_meV_per_atom": 50, "band_gap_eV": 3.03, "band_gap_with_spin_orbit_eV": 3.02, "magnetic_order": "none"}, "run_times": {"this_property": ["HSE06 single point with band energies, 2 runs (9 atoms, 3×3×3 k-mesh): 17 s (bands at 2 k-points) and 49 s (bands at 7 k-points) on 16 vCPUs (Intel Xeon).", "HSE06+SOC single point with band energies (9 atoms, 3×3×3 k-mesh, bands at 2 k-points): 2.2 min on 16 vCPUs (AMD EPYC).", "Together these used 53 vCPU-minutes."]}}